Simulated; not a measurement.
{"series": "A free film of tetragonal (P4₂/nmc) ZrO2 with (101) faces, 6 layers of cations thick, at its crystal's own lattice, with both faces ended alike, doped with 1 × (2 Gd for Zr and 1 O vacancy) in the cell", "what_changes": "the ending", "about": "These values are gathered from the members' own records, and the series may have further members that aren't given here. A pair of members is compared in the methods that have both. The methods disagree on it if two put it in opposite orders, each by more than any stated margin, and it's otherwise too close to tell if one is within that margin. Signs are counted likewise. A percentage is null where the mean size is within the margin. Agreement between methods doesn't show that they're right.", "quantities": [{"quantity": "the segregation energy from the middle to the top layer, in eV for each atom of the first-named dopant", "methods_and_checks": ["Single points, in VASP unless another code is named, on r²SCAN+rVV10 structures that the learned potential PET-MAD searched, at 0 K with static nuclei. One-shot HSE06 is HSE06's energy and levels on r²SCAN+rVV10's orbitals, without self-consistency. Each member is in the lowest form that was found to keep its phase and its dopants' depth, and their sites in those needn't be alike. r²SCAN+rVV10's segregation energies, against 4 estimated from annealed surfaces (Y in ZrO2 and Al2O3, Ca in MgO and Mg in Al2O3): 143% off on average (our mark is 50%), and 3 are too large in size; 4 of 4 have the right sign. This missed our marks. Their trends across dopants, and the solution energies, are unchecked. A search with twice the effort, from another seed, found a lower form, by over 0.05 eV a cell, in 3 of 35 of the dopants' depths that keep their phase. The largest gain was 1.05 eV a cell, or 70% of their mean solution energy."], "members": [{"member": "bare", "note": "Its record lists doubts.", "r²SCAN+rVV10": -0.582, "r²SCAN": -0.565, "PBEsol": -0.494, "LDA": -0.505, "one-shot HSE06": -0.563}, {"member": "2 × (H2O taken up) on each face", "note": "Its record lists doubts.", "r²SCAN+rVV10": -0.645, "r²SCAN": -0.608, "PBEsol": -0.539, "LDA": -0.578, "one-shot HSE06": -0.569}], "agreement": {"margin": 0.03, "all methods": {"on_each_member's_sign": {"agree": 2, "disagree": 0}, "on_each_pair's_order": {"agree": 0, "disagree": 0, "too_close_to_tell": 1}}, "r²SCAN against r²SCAN+rVV10": {"on_each_member's_sign": {"agree": 2, "disagree": 0}, "on_each_pair's_order": {"agree": 1, "disagree": 0}, "mean_difference": 0.027, "mean_absolute_difference_as_percent_of_the_mean_size": 4.4, "mean_absolute_difference_in_changes_between_members_as_percent_of_their_mean_size": 31.7}, "PBEsol against r²SCAN+rVV10": {"on_each_member's_sign": {"agree": 2, "disagree": 0}, "on_each_pair's_order": {"agree": 1, "disagree": 0}, "mean_difference": 0.097, "mean_absolute_difference_as_percent_of_the_mean_size": 15.8, "mean_absolute_difference_in_changes_between_members_as_percent_of_their_mean_size": 28.6}, "LDA against r²SCAN+rVV10": {"on_each_member's_sign": {"agree": 2, "disagree": 0}, "on_each_pair's_order": {"agree": 1, "disagree": 0}, "mean_difference": 0.072, "mean_absolute_difference_as_percent_of_the_mean_size": 11.7, "mean_absolute_difference_in_changes_between_members_as_percent_of_their_mean_size": 15.9}, "one-shot HSE06 against r²SCAN+rVV10": {"on_each_member's_sign": {"agree": 2, "disagree": 0}, "on_each_pair's_order": {"agree": 0, "disagree": 0, "too_close_to_tell": 1}, "mean_difference": 0.0475, "mean_absolute_difference_as_percent_of_the_mean_size": 7.7, "mean_absolute_difference_in_changes_between_members_as_percent_of_their_mean_size": 90.5}}}, {"quantity": "the segregation energy from the middle to the second layer, in eV for each atom of the first-named dopant", "methods_and_checks": ["Single points, in VASP unless another code is named, on r²SCAN+rVV10 structures that the learned potential PET-MAD searched, at 0 K with static nuclei. One-shot HSE06 is HSE06's energy and levels on r²SCAN+rVV10's orbitals, without self-consistency. Each member is in the lowest form that was found to keep its phase and its dopants' depth, and their sites in those needn't be alike. r²SCAN+rVV10's segregation energies, against 4 estimated from annealed surfaces (Y in ZrO2 and Al2O3, Ca in MgO and Mg in Al2O3): 143% off on average (our mark is 50%), and 3 are too large in size; 4 of 4 have the right sign. This missed our marks. Their trends across dopants, and the solution energies, are unchecked. A search with twice the effort, from another seed, found a lower form, by over 0.05 eV a cell, in 3 of 35 of the dopants' depths that keep their phase. The largest gain was 1.05 eV a cell, or 70% of their mean solution energy."], "members": [{"member": "bare", "note": "Its record lists doubts.", "r²SCAN+rVV10": -0.437, "r²SCAN": -0.437, "PBEsol": -0.398, "LDA": -0.397, "one-shot HSE06": -0.432}, {"member": "2 × (H2O taken up) on each face", "note": "Its record lists doubts.", "r²SCAN+rVV10": -0.274, "r²SCAN": -0.257, "PBEsol": -0.292, "LDA": -0.313, "one-shot HSE06": -0.266}], "agreement": {"margin": 0.03, "all methods": {"on_each_member's_sign": {"agree": 2, "disagree": 0}, "on_each_pair's_order": {"agree": 1, "disagree": 0}}, "r²SCAN against r²SCAN+rVV10": {"on_each_member's_sign": {"agree": 2, "disagree": 0}, "on_each_pair's_order": {"agree": 1, "disagree": 0}, "mean_difference": 0.0085, "mean_absolute_difference_as_percent_of_the_mean_size": 2.4, "mean_absolute_difference_in_changes_between_members_as_percent_of_their_mean_size": 10.4}, "PBEsol against r²SCAN+rVV10": {"on_each_member's_sign": {"agree": 2, "disagree": 0}, "on_each_pair's_order": {"agree": 1, "disagree": 0}, "mean_difference": 0.0105, "mean_absolute_difference_as_percent_of_the_mean_size": 8.0, "mean_absolute_difference_in_changes_between_members_as_percent_of_their_mean_size": 35.0}, "LDA against r²SCAN+rVV10": {"on_each_member's_sign": {"agree": 2, "disagree": 0}, "on_each_pair's_order": {"agree": 1, "disagree": 0}, "mean_difference": 0.0005, "mean_absolute_difference_as_percent_of_the_mean_size": 11.1, "mean_absolute_difference_in_changes_between_members_as_percent_of_their_mean_size": 48.5}, "one-shot HSE06 against r²SCAN+rVV10": {"on_each_member's_sign": {"agree": 2, "disagree": 0}, "on_each_pair's_order": {"agree": 1, "disagree": 0}, "mean_difference": 0.0065, "mean_absolute_difference_as_percent_of_the_mean_size": 1.8, "mean_absolute_difference_in_changes_between_members_as_percent_of_their_mean_size": 1.8}}}, {"quantity": "the segregation energy from the second to the top layer, in eV for each atom of the first-named dopant", "methods_and_checks": ["Single points, in VASP unless another code is named, on r²SCAN+rVV10 structures that the learned potential PET-MAD searched, at 0 K with static nuclei. One-shot HSE06 is HSE06's energy and levels on r²SCAN+rVV10's orbitals, without self-consistency. Each member is in the lowest form that was found to keep its phase and its dopants' depth, and their sites in those needn't be alike. r²SCAN+rVV10's segregation energies, against 4 estimated from annealed surfaces (Y in ZrO2 and Al2O3, Ca in MgO and Mg in Al2O3): 143% off on average (our mark is 50%), and 3 are too large in size; 4 of 4 have the right sign. This missed our marks. Their trends across dopants, and the solution energies, are unchecked. A search with twice the effort, from another seed, found a lower form, by over 0.05 eV a cell, in 3 of 35 of the dopants' depths that keep their phase. The largest gain was 1.05 eV a cell, or 70% of their mean solution energy."], "members": [{"member": "bare", "note": "Its record lists doubts.", "r²SCAN+rVV10": -0.145, "r²SCAN": -0.128, "PBEsol": -0.096, "LDA": -0.109, "one-shot HSE06": -0.131}, {"member": "2 × (H2O taken up) on each face", "note": "Its record lists doubts.", "r²SCAN+rVV10": -0.371, "r²SCAN": -0.351, "PBEsol": -0.247, "LDA": -0.265, "one-shot HSE06": -0.304}], "agreement": {"margin": 0.03, "all methods": {"on_each_member's_sign": {"agree": 2, "disagree": 0}, "on_each_pair's_order": {"agree": 1, "disagree": 0}}, "r²SCAN against r²SCAN+rVV10": {"on_each_member's_sign": {"agree": 2, "disagree": 0}, "on_each_pair's_order": {"agree": 1, "disagree": 0}, "mean_difference": 0.0185, "mean_absolute_difference_as_percent_of_the_mean_size": 7.2, "mean_absolute_difference_in_changes_between_members_as_percent_of_their_mean_size": 1.3}, "PBEsol against r²SCAN+rVV10": {"on_each_member's_sign": {"agree": 2, "disagree": 0}, "on_each_pair's_order": {"agree": 1, "disagree": 0}, "mean_difference": 0.0865, "mean_absolute_difference_as_percent_of_the_mean_size": 33.5, "mean_absolute_difference_in_changes_between_members_as_percent_of_their_mean_size": 33.2}, "LDA against r²SCAN+rVV10": {"on_each_member's_sign": {"agree": 2, "disagree": 0}, "on_each_pair's_order": {"agree": 1, "disagree": 0}, "mean_difference": 0.071, "mean_absolute_difference_as_percent_of_the_mean_size": 27.5, "mean_absolute_difference_in_changes_between_members_as_percent_of_their_mean_size": 31.0}, "one-shot HSE06 against r²SCAN+rVV10": {"on_each_member's_sign": {"agree": 2, "disagree": 0}, "on_each_pair's_order": {"agree": 1, "disagree": 0}, "mean_difference": 0.0405, "mean_absolute_difference_as_percent_of_the_mean_size": 15.7, "mean_absolute_difference_in_changes_between_members_as_percent_of_their_mean_size": 23.5}}}, {"quantity": "the solution energy in the middle, against the dopants' and the host's own compounds, in eV for each atom of the first-named dopant", "methods_and_checks": ["Single points, in VASP unless another code is named, on r²SCAN+rVV10 structures that the learned potential PET-MAD searched, at 0 K with static nuclei. One-shot HSE06 is HSE06's energy and levels on r²SCAN+rVV10's orbitals, without self-consistency. Each member is in the lowest form that was found to keep its phase and its dopants' depth, and their sites in those needn't be alike. r²SCAN+rVV10's segregation energies, against 4 estimated from annealed surfaces (Y in ZrO2 and Al2O3, Ca in MgO and Mg in Al2O3): 143% off on average (our mark is 50%), and 3 are too large in size; 4 of 4 have the right sign. This missed our marks. Their trends across dopants, and the solution energies, are unchecked. A search with twice the effort, from another seed, found a lower form, by over 0.05 eV a cell, in 3 of 35 of the dopants' depths that keep their phase. The largest gain was 1.05 eV a cell, or 70% of their mean solution energy."], "members": [{"member": "bare", "note": "Its record lists doubts.", "r²SCAN+rVV10": -0.156, "r²SCAN": -0.166, "PBEsol": -0.233, "LDA": -0.256, "one-shot HSE06": -0.223}, {"member": "2 × (H2O taken up) on each face", "note": "Its record lists doubts.", "r²SCAN+rVV10": -0.074, "r²SCAN": -0.052, "PBEsol": -0.173, "LDA": -0.29, "one-shot HSE06": -0.113}], "agreement": {"margin": 0.03, "all methods": {"on_each_member's_sign": {"agree": 2, "disagree": 0}, "on_each_pair's_order": {"agree": 0, "disagree": 1}}, "r²SCAN against r²SCAN+rVV10": {"on_each_member's_sign": {"agree": 2, "disagree": 0}, "on_each_pair's_order": {"agree": 1, "disagree": 0}, "mean_difference": 0.006, "mean_absolute_difference_as_percent_of_the_mean_size": 13.9, "mean_absolute_difference_in_changes_between_members_as_percent_of_their_mean_size": 39.0}, "PBEsol against r²SCAN+rVV10": {"on_each_member's_sign": {"agree": 2, "disagree": 0}, "on_each_pair's_order": {"agree": 1, "disagree": 0}, "mean_difference": -0.088, "mean_absolute_difference_as_percent_of_the_mean_size": 76.5, "mean_absolute_difference_in_changes_between_members_as_percent_of_their_mean_size": 26.8}, "LDA against r²SCAN+rVV10": {"on_each_member's_sign": {"agree": 2, "disagree": 0}, "on_each_pair's_order": {"agree": 0, "disagree": 1}, "mean_difference": -0.158, "mean_absolute_difference_as_percent_of_the_mean_size": 137.4, "mean_absolute_difference_in_changes_between_members_as_percent_of_their_mean_size": 141.5}, "one-shot HSE06 against r²SCAN+rVV10": {"on_each_member's_sign": {"agree": 2, "disagree": 0}, "on_each_pair's_order": {"agree": 1, "disagree": 0}, "mean_difference": -0.053, "mean_absolute_difference_as_percent_of_the_mean_size": 46.1, "mean_absolute_difference_in_changes_between_members_as_percent_of_their_mean_size": 34.1}}}, {"quantity": "the solution energy in the top layer, against the dopants' and the host's own compounds, in eV for each atom of the first-named dopant", "methods_and_checks": ["Single points, in VASP unless another code is named, on r²SCAN+rVV10 structures that the learned potential PET-MAD searched, at 0 K with static nuclei. One-shot HSE06 is HSE06's energy and levels on r²SCAN+rVV10's orbitals, without self-consistency. Each member is in the lowest form that was found to keep its phase and its dopants' depth, and their sites in those needn't be alike. r²SCAN+rVV10's segregation energies, against 4 estimated from annealed surfaces (Y in ZrO2 and Al2O3, Ca in MgO and Mg in Al2O3): 143% off on average (our mark is 50%), and 3 are too large in size; 4 of 4 have the right sign. This missed our marks. Their trends across dopants, and the solution energies, are unchecked. A search with twice the effort, from another seed, found a lower form, by over 0.05 eV a cell, in 3 of 35 of the dopants' depths that keep their phase. The largest gain was 1.05 eV a cell, or 70% of their mean solution energy."], "members": [{"member": "bare", "note": "Its record lists doubts.", "r²SCAN+rVV10": -0.738, "r²SCAN": -0.732, "PBEsol": -0.727, "LDA": -0.762, "one-shot HSE06": -0.786}, {"member": "2 × (H2O taken up) on each face", "note": "Its record lists doubts.", "r²SCAN+rVV10": -0.719, "r²SCAN": -0.66, "PBEsol": -0.712, "LDA": -0.867, "one-shot HSE06": -0.683}], "agreement": {"margin": 0.03, "all methods": {"on_each_member's_sign": {"agree": 2, "disagree": 0}, "on_each_pair's_order": {"agree": 0, "disagree": 1}}, "r²SCAN against r²SCAN+rVV10": {"on_each_member's_sign": {"agree": 2, "disagree": 0}, "on_each_pair's_order": {"agree": 0, "disagree": 0, "too_close_to_tell": 1}, "mean_difference": 0.0325, "mean_absolute_difference_as_percent_of_the_mean_size": 4.5, "mean_absolute_difference_in_changes_between_members_as_percent_of_their_mean_size": null}, "PBEsol against r²SCAN+rVV10": {"on_each_member's_sign": {"agree": 2, "disagree": 0}, "on_each_pair's_order": {"agree": 0, "disagree": 0, "too_close_to_tell": 1}, "mean_difference": 0.009, "mean_absolute_difference_as_percent_of_the_mean_size": 1.2, "mean_absolute_difference_in_changes_between_members_as_percent_of_their_mean_size": null}, "LDA against r²SCAN+rVV10": {"on_each_member's_sign": {"agree": 2, "disagree": 0}, "on_each_pair's_order": {"agree": 0, "disagree": 0, "too_close_to_tell": 1}, "mean_difference": -0.086, "mean_absolute_difference_as_percent_of_the_mean_size": 11.8, "mean_absolute_difference_in_changes_between_members_as_percent_of_their_mean_size": null}, "one-shot HSE06 against r²SCAN+rVV10": {"on_each_member's_sign": {"agree": 2, "disagree": 0}, "on_each_pair's_order": {"agree": 0, "disagree": 0, "too_close_to_tell": 1}, "mean_difference": -0.006, "mean_absolute_difference_as_percent_of_the_mean_size": 5.8, "mean_absolute_difference_in_changes_between_members_as_percent_of_their_mean_size": null}}}, {"quantity": "the change in the top's vacuum level over the bottom's, with the dopants in the top layer, in eV", "methods_and_checks": [{"for": ["bare"], "about": "Single points, in VASP unless another code is named, on r²SCAN+rVV10 structures that the learned potential PET-MAD searched, at 0 K with static nuclei. One-shot HSE06 is HSE06's energy and levels on r²SCAN+rVV10's orbitals, without self-consistency. Each member is in the lowest form that was found to keep its phase and its dopants' depth, and their sites in those needn't be alike. It hasn't been checked against measurements. A search with twice the effort, from another seed, found a lower form, by over 0.05 eV a cell, in 3 of 35 of the dopants' depths that keep their phase. The largest gain was 1.05 eV a cell, or 70% of their mean solution energy. A doped film often has several nearly tied forms, and which is lowest can change the vacuum's step by 1 eV, or as much as its whole size."}, {"for": ["2 × (H2O taken up) on each face"], "about": "Single points, in VASP unless another code is named, on r²SCAN+rVV10 structures that the learned potential PET-MAD searched, at 0 K with static nuclei. One-shot HSE06 is HSE06's energy and levels on r²SCAN+rVV10's orbitals, without self-consistency. Each member is in the lowest form that was found to keep its phase and its dopants' depth, and their sites in those needn't be alike. It hasn't been checked against measurements. A search with twice the effort, from another seed, found a lower form, by over 0.05 eV a cell, in 3 of 35 of the dopants' depths that keep their phase. The largest gain was 1.05 eV a cell, or 70% of their mean solution energy. With hydrogen on the faces, the levels depend on which of several nearly tied arrangements is lowest. In 33 of our first 94 watered films with several forms, those within 0.1 eV of each other differed by over 0.5 eV in the vacuum's step, and by up to 1.9 eV, or 30% of an ionisation energy. A doped film often has several nearly tied forms, and which is lowest can change the vacuum's step by 1 eV, or as much as its whole size."}], "members": [{"member": "bare", "note": "Its record lists doubts.", "r²SCAN+rVV10": -0.13, "r²SCAN": -0.13, "PBEsol": -0.16, "LDA": -0.15}, {"member": "2 × (H2O taken up) on each face", "note": "Its record lists doubts.", "r²SCAN+rVV10": -1.23, "r²SCAN": -1.23, "PBEsol": -1.15, "LDA": -1.16}], "agreement": {"margin": 0.05, "all methods": {"on_each_member's_sign": {"agree": 2, "disagree": 0}, "on_each_pair's_order": {"agree": 1, "disagree": 0}}, "r²SCAN against r²SCAN+rVV10": {"on_each_member's_sign": {"agree": 2, "disagree": 0}, "on_each_pair's_order": {"agree": 1, "disagree": 0}, "mean_difference": 0.0, "mean_absolute_difference_as_percent_of_the_mean_size": 0.0, "mean_absolute_difference_in_changes_between_members_as_percent_of_their_mean_size": 0.0}, "PBEsol against r²SCAN+rVV10": {"on_each_member's_sign": {"agree": 2, "disagree": 0}, "on_each_pair's_order": {"agree": 1, "disagree": 0}, "mean_difference": 0.025, "mean_absolute_difference_as_percent_of_the_mean_size": 8.1, "mean_absolute_difference_in_changes_between_members_as_percent_of_their_mean_size": 10.0}, "LDA against r²SCAN+rVV10": {"on_each_member's_sign": {"agree": 2, "disagree": 0}, "on_each_pair's_order": {"agree": 1, "disagree": 0}, "mean_difference": 0.025, "mean_absolute_difference_as_percent_of_the_mean_size": 6.6, "mean_absolute_difference_in_changes_between_members_as_percent_of_their_mean_size": 8.2}}}]}